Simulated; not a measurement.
{"formula": "Ga7AlAs8", "space_group": "F-43m", "property": "a dopant's or impurity's charge states, levels and formation energy", "of": {"defect": "Co on Ga's site", "site": ["Ga", "4a", 0, 0, 0]}, "series": ["Guests on Ga's site in Ga7AlAs8 (F-43m)", "Co on Ga's site in different crystals"], "results": {"r²SCAN": {"method": {"name": "r²SCAN supercell at one k-point, searched from several starting structures in PBEsol, corrected for its size, and set against HSE06's band edges, with the energies of the states that are stable or nearly so from a larger supercell of 128 atoms at four k-points", "program": "VASP 6.6.1 for the supercells and the alignment of the band edges, and our DFT code for the host's permittivities, gap in HSE06 and competing phases, with our own scripts for the search, the relaxations and the size correction", "known_error": "As it's run here, against 45 measured levels of 3d metals on a site (19 in Si or Ge), this method was 0.21 eV off on average, or 17% of the gap (101% at worst), and mostly too high, where guessing mid-gap is 24% off. Any that it didn't find in the gap (8) count as at its edge. That missed our pass mark, since it often mistook the change from one guest to another. As it's run here, 30 levels of 3d metals were 0.19 eV from measured ones on average, or 22% of their mean depth, and mostly too high. Any that it didn't find in the gap (1) count as at its edge. The tests of the method as it's run here weren't blind: the calculation, and our rules for which values count, were refined after results on those cases had been seen, though nothing was fitted to them. With earlier builds and no larger supercell, a blind test passed our mark on 28 levels of Ti to Cu, nearly all in tetrahedral semiconductors, whose depths were 0.18 eV from measured ones on average (21% of the mean depth), though both in gaps of over 3.5 eV were 0.8 eV too high. Formation energies were checked only for 8 interstitial 3d metals in Si, and were 0.43 eV (16%) from measured ones on average, and mostly too low.", "formation_energies": "They are VASP's, all lowered by 0.01 eV, which is our DFT code's difference from it on single points at a charge of −1, each with its own elements. That is because VASP's PAW files here are lighter."}, "values": {"host_band_gap_in_HSE06_eV": 1.48, "stable_charges": [0, -1], "further_charges_may_be_stable": true, "transition_levels": [{"charges": "0/-1", "above_valence_band_eV": 0.22, "below_conduction_band_eV": 1.26}], "formation_energy_with_fermi_level_at_valence_band_top_eV": {"0": 1.43, "-1": 1.65, "-2": 3.32}, "formation_energy_with_fermi_level_in_mid_gap_eV": 0.91, "growth_for_these_energies": {"favours_the_defect": "most", "chemical_potentials_from_elements_at_0_K_eV": {"Co": -0.19, "Ga": -0.57}, "in_equilibrium_with": ["solid CoAs₂ from the Materials Project", "solid GaAs from the Materials Project", "solid CoAl from the Materials Project", "solid AlAs from the Materials Project"]}, "unpaired_electrons": {"0": 2, "-1": 3}}, "bader_charges": {"method": "Bader's partition of r²SCAN's density in our DFT code, on VASP's structures and spins, in units of e. They are usually much smaller than formal charges.", "by_the_cell's_charge": {"0": {"guest": 0.49, "atom_that_it_replaces": 0.77, "nearest_neighbours": [{"element": "As", "count": 4, "mean_charge": -0.69, "in_the_perfect_crystal": -0.77}]}, "−1": {"guest": 0.53, "atom_that_it_replaces": 0.77, "nearest_neighbours": [{"element": "As", "count": 4, "mean_charge": -0.75, "in_the_perfect_crystal": -0.77}]}}}, "second_code": {"method": "Our DFT code repeated the stable states in r²SCAN as single points on VASP's structures and spins, with its own PAW files and its own energies of the elements. It then searched each for a lower electronic state, with the spin free and the atoms held. The structures, the band edges, any change in a larger supercell and any hydrogen-like estimate are taken from the first calculation, so those aren't checked.", "levels_above_valence_band": {"(0/−1)": {"VASP_eV": 0.22, "dft_eV": 0.21, "difference_as_percent_of_the_gap": -0.5}}, "formation_energy_from_the_elements_in_mid_gap": {"VASP_eV": 1.3, "dft_eV": 1.29, "difference_as_percent": -0.7}, "search_by_charge": {"0": "It found no state more than 0.05 eV lower.", "−1": "It found no state more than 0.05 eV lower."}}}, "HSE06": {"method": {"name": "HSE06 supercell at one k-point, with the atoms relaxed from where r²SCAN left them after a search in PBEsol, and corrected for its size, with r²SCAN's changes of energy in a larger supercell of 128 atoms at four k-points", "program": "Our DFT code, after the semilocal runs in VASP 6.6.1, with our own scripts for the search, the relaxations and the size correction", "known_error": "As it's run here, against 45 measured levels of 3d metals on a site (19 in Si or Ge), this method was 0.18 eV off on average, or 16% of the gap (101% at worst), where guessing mid-gap is 24% off. Any that it didn't find in the gap (7) count as at its edge. That missed our pass mark, since it often mistook the change from one guest to another. As it's run here, 30 levels of 3d metals were 0.18 eV from measured ones on average, or 21% of their mean depth. Any that it didn't find in the gap (5) count as at its edge. The tests of the method as it's run here weren't blind: the calculation, and our rules for which values count, were refined after results on those cases had been seen, though nothing was fitted to them."}, "values": {"host_band_gap_eV": 1.48, "stable_charges": [0, -1], "transition_levels": [{"charges": "0/-1", "above_valence_band_eV": 0.2, "below_conduction_band_eV": 1.29, "doubt": "Its hole may be widely spread, which in so small a cell makes it too deep"}]}}, "DD-RSH-CAM": {"method": {"name": "DD-RSH-CAM supercell at one k-point, with the atoms relaxed from where r²SCAN left them after a search in PBEsol, and corrected for its size, with r²SCAN's changes of energy in a larger supercell of 128 atoms at four k-points", "program": "Our DFT code, after the semilocal runs in VASP 6.6.1, with our own scripts for the search, the relaxations and the size correction", "known_error": "As it's run here, against 42 measured levels of 3d metals on a site (19 in Si or Ge), this method was 0.23 eV off on average, or 19% of the gap (89% at worst), where guessing mid-gap is 24% off. Any that it didn't find in the gap (7) count as at its edge. That missed our pass mark, since it often mistook the change from one guest to another. It gave no value for 3 more. As it's run here, 27 levels of 3d metals were 0.44 eV from measured ones on average, or 51% of their mean depth. We count that as a miss. Any that it didn't find in the gap (7) count as at its edge. It gave no value for 3 more, which may be the harder ones. The tests of the method as it's run here weren't blind: the calculation, and our rules for which values count, were refined after results on those cases had been seen, though nothing was fitted to them."}, "values": {"host_band_gap_eV": 1.71, "stable_charges": [0, -1], "further_charges_may_be_stable": true, "transition_levels": [{"charges": "0/-1", "above_valence_band_eV": null, "below_conduction_band_eV": null}]}}}, "formation_energy_from_the_elements_in_mid_gap": {"about": "The guest comes from its element at 0 K, and any atom that it replaces returns to its own, so no compound limits their chemical potentials. The Fermi level is in the middle of HSE06's gap, and each method has its own lowest charge there. The elements have r²SCAN's structures and magnetic orders in each method, but for weak moments and moves worth under 0.05 eV, and any change that r²SCAN found in a larger supercell is added in each. Unless it's noted otherwise, the r²SCAN and rev-vdW-DF2 values are VASP's, shifted by our DFT code's difference from it on single points in r²SCAN. The HSE06 value comes from the same code and supercells as its levels, with no dispersion forces. The rev-vdW-DF2 value comes from single points in VASP on r²SCAN's structures and spins, at each charge within 0.5 eV of the lowest in r²SCAN. HSE06's and rev-vdW-DF2's formation energies haven't been checked against measurements. HSE06's value rests on elemental Co, and a hybrid is poorly suited to a magnetic metal.", "r²SCAN": {"program": "VASP, shifted towards our DFT code", "charge": -1, "energy_eV": 1.29}, "HSE06": {"program": "our DFT code", "charge": -1, "energy_eV": 0.62, "by_charge_with_fermi_level_at_valence_band_top_eV": {"0": 1.17, "−1": 1.37}}, "rev-vdW-DF2": {"program": "VASP, shifted towards our DFT code", "charge": -1, "energy_eV": 1.53}, "agreement": {"on_the_sign": "they agree", "spread_eV": 0.91, "spread_as_percent_of_the_mean_size": 79}}, "explaining_quantities": {"about": "These are for the first supercell, and the charges that came out stable, except those whose energy is only an estimate. Each functional relaxes from the last one's structure, and stops once it's predicted to gain under 8 meV more (16 in r²SCAN, after its first step), so distances may be a few hundredths of an Å off its own minimum, or still the last one's. One k-point can split bonds that should be equal, by as much as 6% for a soft centre in a narrow gap, and so a splitting of that size doesn't show a real distortion. A guest's move off its site may be false too. Orbitals are Kohn–Sham ones at the supercell's one k-point, which misses the band edges, and count from that functional's own valence-band top with no correction for the cell's charge, so they aren't transition levels. The nearest atoms needn't all be bonded.", "host_band_edges_on_r²SCAN's_structure_with_the_mean_potentials_aligned": {"r²SCAN": {"valence_band_top_eV": 0.0, "conduction_band_bottom_eV": 1.06}, "HSE06": {"valence_band_top_eV": -0.17, "conduction_band_bottom_eV": 1.31}}, "host_static_permittivity_in_r²SCAN_principal_values": [13.1, 13.1, 13.1], "r²SCAN": {"moments_and_shares": "within VASP's atomic spheres", "nearest_atoms_of_the_replaced_atom_Å": {"As": [2.45, 2.46, 2.46, 2.46]}, "by_charge": {"0": {"nearest_atoms_Å": {"As": [2.34, 2.34, 2.35, 2.35]}, "guest_off_its_site_Å": 0.04, "largest_move_of_a_host_atom_Å": 0.14, "the_cell's_moment_μB": 2, "moment_on_the_guest_μB": 1.95, "highest_filled_orbital": {"eV": 0.06, "percent_on_the_guest": 15}, "lowest_empty_orbital": {"percent_on_the_guest": 17}}, "-1": {"nearest_atoms_Å": {"As": [2.37, 2.37, 2.37, 2.37]}, "guest_off_its_site_Å": 0.04, "largest_move_of_a_host_atom_Å": 0.12, "the_cell's_moment_μB": 3, "moment_on_the_guest_μB": 2.18, "highest_filled_orbital": {"eV": 0.08, "percent_on_the_guest": 14}, "lowest_empty_orbital": {"eV": 1.3, "percent_on_the_guest": 66}}}}, "HSE06": {"moments_and_shares": "Hirshfeld's and Voronoi's, in our DFT code", "nearest_atoms_of_the_replaced_atom_Å": {"As": [2.45, 2.46, 2.46, 2.46]}, "by_charge": {"0": {"nearest_atoms_Å": {"As": [2.41, 2.41, 2.42, 2.43]}, "guest_off_its_site_Å": 0.02, "largest_move_of_a_host_atom_Å": 0.06, "the_cell's_moment_μB": 2, "moment_on_the_guest_μB": 2.42, "highest_filled_orbital": {"eV": -0.08, "percent_on_the_guest": 5}, "lowest_empty_orbital": {"eV": 0.22, "percent_on_the_guest": 6}}, "-1": {"nearest_atoms_Å": {"As": [2.41, 2.41, 2.41, 2.42]}, "guest_off_its_site_Å": 0.03, "largest_move_of_a_host_atom_Å": 0.06, "the_cell's_moment_μB": 3, "moment_on_the_guest_μB": 2.5, "highest_filled_orbital": {"eV": -0.04, "percent_on_the_guest": 5}, "lowest_empty_orbital": {"eV": 2.01, "percent_on_the_guest": 11}}}}, "DD-RSH-CAM": {"moments_and_shares": "Hirshfeld's and Voronoi's, in our DFT code", "nearest_atoms_of_the_replaced_atom_Å": {"As": [2.46, 2.46, 2.46, 2.46]}, "by_charge": {"-1": {"is_settled": false, "nearest_atoms_Å": {"As": [2.46, 2.46, 2.46, 2.46]}, "guest_off_its_site_Å": 0.03, "largest_move_of_a_host_atom_Å": 0.04, "the_cell's_moment_μB": 3, "moment_on_the_guest_μB": 2.79, "highest_filled_orbital": {"eV": -0.07, "percent_on_the_guest": 3}, "lowest_empty_orbital": {"eV": 2.17, "percent_on_the_guest": 1}}}}}, "structure": {"host": {"relaxed_in": "r²SCAN", "relaxed_by": "our DFT code", "cell": {"a": 11.34}, "sites": [["Ga", "4a", 0, 0, 0], ["Ga", "24g", 0.0002, 0.25, 0.25], ["Al", "4b", 0.5, 0.5, 0.5], ["As", "16e", 0.3751, 0.3751, 0.3751], ["As", "16e", 0.875, 0.875, 0.875]], "starting_structure": "an ordered model of a disordered alloy, made by putting other elements into a structure from the Materials Project or the Crystallography Open Database and relaxing it with the learned potential PET-OMat"}, "defect_in_r²SCAN": {"supercell_vectors_Å": [[0.0, 11.34, 0.0], [-11.34, 0.0, 0.0], [0.0, 0.0, 11.34]], "the_16_nearest_atoms_from_the_guest_by_charge_Å": {"0": [["As", -1.37, 1.37, 1.31], ["As", 1.37, -1.37, 1.31], ["As", -1.35, -1.35, -1.37], ["As", 1.35, 1.35, -1.37], ["Ga", -2.81, 0.03, 2.79], ["Ga", 0.03, -2.81, 2.79], ["Ga", 0.02, 2.84, 2.78], ["Ga", 2.84, 0.02, 2.78], ["Ga", -2.81, -2.81, -0.02], ["Ga", 0.04, -2.79, -2.83], ["Ga", -2.79, 0.04, -2.83], ["Ga", 2.83, 0.04, -2.83], ["Ga", 0.04, 2.83, -2.83], ["Ga", -2.81, 2.85, -0.02], ["Ga", 2.85, -2.81, -0.02], ["Ga", 2.83, 2.83, -0.05]], "-1": [["As", -1.35, -1.35, -1.4], ["As", -1.35, 1.4, 1.35], ["As", 1.4, -1.35, 1.35], ["As", 1.37, 1.37, -1.37], ["Ga", -2.79, -2.79, -0.05], ["Ga", -2.8, 0.05, 2.79], ["Ga", 0.05, -2.8, 2.79], ["Ga", 0.01, -2.8, -2.84], ["Ga", -2.8, 0.01, -2.84], ["Ga", 2.84, -2.8, -0.01], ["Ga", -2.8, 2.84, -0.01], ["Ga", 0.02, 2.84, 2.8], ["Ga", 2.84, 0.02, 2.8], ["Ga", 2.83, 0.04, -2.83], ["Ga", 0.04, 2.83, -2.83], ["Ga", 2.83, 2.83, -0.04]]}}}, "notes": {"on all the methods": ["Charges from +2 to −2 were calculated, in a supercell of 64 atoms whose images lie 11.3 Å apart. There, at one mean-value k-point, away from Γ, VASP relaxed 71 defect structures with PBEsol, and then, with r²SCAN, the best at each charge that the defect held. A relaxation stops, often at its first step in the second functional, once it is predicted to gain under 4 meV more in the first or 8 meV in the second (16 after its first step), and that gain is counted. One that runs out of steps may have up to 50 meV left. The size correction (after Kumagai and Oba) uses a static permittivity of 13.1. Of the structures in PBEsol, 16 began from random distortions on the reported site, at charges of +1, 0, −1 and −2. Where PBEsol left other forms near the best there, the lowest few were relaxed in r²SCAN too. That stage found no clearly lower state that is counted. Each of two sites of Ga had its own search through the charges. The numbers here are for the site Ga1, on which the defect costs least in r²SCAN, to within 0.1 eV, in mid-gap.", "The levels on the other site are only for information, and are from r²SCAN's energies in the first supercell, counted from HSE06's valence-band top. On Ga2 it costs 0.01 eV more in mid-gap, and has (0/−1) at 0.18 eV.", "An electron that might trap itself beside it wasn't sought.", "Only the nearest neighbours are listed, so longer bonds may be left out.", "An element's sites are numbered in the order in which the structure lists them.", "Every value leaves out spin–orbit coupling, which in r²SCAN narrows the host's gap by 0.10 eV (10%).", "The host was relaxed with its symmetry kept. On a coarser k-mesh that both codes took, VASP's gap with the supercell's PAW files differs from our DFT code's in HSE06 by −0.015 eV (−1.0%), and in DD-RSH-CAM by −0.066 eV (−3.8%). The conduction-band bottom is set by our DFT code's gap, so depths below it from VASP's cells would change by as much against VASP's own.", "DD-RSH-CAM's share of exact exchange comes from the electronic permittivity in r²SCAN, and wasn't made self-consistent. Fitted to the screening in the random-phase approximation on r²SCAN's bands, its inverse range is 1.20 Å⁻¹.", "The search can still miss a lower structure. In 91 settled defects of a random sample, twelve further random starting structures at each charge that they held lowered the least energy at some Fermi level by over 0.1 eV in 11, in r²SCAN's first supercell. The median of those falls was 0.4 eV (17% of the gap), and the largest 1.9 eV. Counting unstable charges too, 27 of 424 states fell by over 0.1 eV. This record's values include no such further random structures.", "To scale any error here, 0.1 eV is 6.7% of this crystal's gap in HSE06. The tests and other runs of ours that the methods' notes cite mostly used earlier builds of the programs."], "on r²SCAN": ["Aligned by the mean electrostatic potential, HSE06's valence-band top lies 0.17 eV below r²SCAN's, and its conduction-band bottom 0.25 eV above r²SCAN's, whose gap is 1.06 eV with the supercell's settings. Unless it is said below, a deep level stays put while those edges move, so its depth changes by that edge's shift.", "With r²SCAN, VASP also relaxed the states that are stable or nearly so in a larger supercell, of 128 atoms whose images lie 16.0 Å apart, and corrected them likewise. That changed their energies by +0.15 eV at +1, −0.02 eV at 0, +0.01 eV at −1 and +0.15 eV at −2. In that cell they and the perfect crystal were last relaxed with four k-points in place of one, which by itself changed their energies by up to 0.07 eV, except that a state with a trapped or a widely spread carrier kept one, and takes that change from a state without it. The results include those changes, while the structures and the relaxation that follows a capture are the first cell's. Any other charge takes the change of the nearest one that was repeated. Counting from the valence-band top, the first cell alone gave (0/−1) at 0.19 eV.", "At a charge of 0 the hole has a wide orbital made of the band's own states, so that hole's energy is counted from the valence-band top, and moves with it from r²SCAN to HSE06.", "At a charge of 0, with two unpaired electrons and 85% of the atoms' spin on one Co, it has 4 As at 2.35 Å, where Ga had 4 As at 2.46 Å. At a charge of −1, with three unpaired electrons and 85% of the atoms' spin on one Co, it has 4 As at 2.37 Å, where Ga had 4 As at 2.46 Å.", "These energies put the crystal 2 meV per atom above its competing phases of other formulas, which is within the functional's error, so it is taken as level with them, which narrows the chemical potentials' range or fixes them.", "The following capture's numbers are only for information, and aren't settled, since a carrier has a wide orbital, which so small a cell confines. At a charge of 0 the defect can capture an electron from the conduction-band bottom, which frees 1.26 eV. The atoms then move, by 1.1 amu^½ Å in mass-weighted distance, and give 0.10 eV to phonons, so the emission peaks at 1.16 eV. By the forces that set off that motion, the phonons' mean energy is 27 meV, and so the Huang–Rhys factor is 3.7. That makes the band 0.12 eV wide at half its height in the cold, and 0.18 eV at 300 K. The two states' parabolas cross 3.4 eV up, which is the classical barrier to capture without light. Any error in HSE06's gap passes into these energies.", "Where Co has a partly filled d or f shell, its levels are less sure, since r²SCAN misplaces such a shell. At a charge of +2 a state with two unpaired electrons lay lowest in PBEsol, but had some of its charge in a band. So the one that was kept, with no unpaired electrons, may be an excited state, and that charge more stable than it seems.", "These numbers aren't settled, and are only for information. With the Fermi level at the valence-band top, the formation energy came out at 2.21 eV at a charge of +2.", "With the Fermi level at the valence-band top, the formation energy is 1.60 eV at a charge of +1. By these runs that charge is never stable, and in a larger cell the defect may not keep it.", "The chemical potentials rest on energies at 0 K in r²SCAN, by our DFT code, of the elements, the host and any competing phases, each relaxed within its symmetry and searched for lower magnetic states in small cells. Those phases were picked from lists of known and predicted crystals by earlier calculations and learned potentials' estimates, so one may have been missed. Unmeasured cells that seem to be only the host with a little of the guest weren't counted."], "on HSE06": ["Our DFT code then relaxed the perfect cell and seven of the defect's structures in HSE06, on the same lattice. The perfect cell's atoms hardly moved. The valence-band top and the gap of 1.48 eV are HSE06's by our DFT code for the crystal's own cell, whose atoms were relaxed likewise, but on a k-mesh and with its symmetry kept. That hardly changed the gap.", "A carrier is widely spread in the hybrid. In so small a cell such a hole's exchange with itself and the size correction tend to make its level too deep, and it may really be shallow.", "At each structure's end our DFT code searched for a lower electronic state, with the net spin free. The atoms were held in that search, so it can miss a state that is lower only once they have moved. At a charge of +2 it found a state 0.51 eV lower, with a net moment of 2.0 μB, which isn't counted, since a carrier is in a band or a wide orbital there, which gains too much by exchange with itself in so small a cell.", "With r²SCAN, VASP also relaxed the states that are stable or nearly so in a larger supercell, of 128 atoms whose images lie 16.0 Å apart, and corrected them likewise. That changed their energies by +0.15 eV at +1, −0.02 eV at 0, +0.01 eV at −1 and +0.15 eV at −2. In that cell they and the perfect crystal were last relaxed with four k-points in place of one, which by itself changed their energies by up to 0.07 eV, except that a state with a trapped or a widely spread carrier kept one, and takes that change from a state without it. HSE06 wasn't run in that cell, and its energies at those charges are given the same changes. Any other charge takes the change of the nearest one that was repeated.", "As the Fermi level rises through the gap, the defect's charge goes from 0 to −1. (0/−1) lies 0.20 eV above the valence-band top and 1.29 eV below the conduction-band bottom. No positive state was found to be stable in the gap (though the crossing (+1/0) lies only 0.20 eV inside the valence band).", "Counting from the valence-band top, the study from r²SCAN's energies, in the same gap, has (0/−1) at 0.22 eV.", "At a charge of 0, with two unpaired electrons and 80% of the atoms' spin on one Co, it has 4 As at 2.41 to 2.43 Å, where Ga had 4 As at 2.46 Å. At a charge of −1, with three unpaired electrons and 83% of the atoms' spin on one Co, it has 4 As at 2.41 Å, where Ga had 4 As at 2.46 Å.", "The defect's own relaxation in HSE06 gained 0.01 eV at +2, 0.07 eV at +1, 0.10 eV at 0, 0.06 eV at −1 and 0.06 eV at −2. At a charge of 0 a carrier has a wide orbital, which in so small a cell gains up to 0.09 eV too much by exchange with itself, so it may be bound that much less.", "The following capture's numbers are only for information, and aren't settled, since a carrier has a wide orbital, which so small a cell confines. At a charge of 0 the defect can capture an electron from the conduction-band bottom, which frees 1.29 eV. The atoms then move, by 0.9 amu^½ Å in mass-weighted distance, and give 0.05 eV to phonons, so the emission peaks at 1.23 eV. They relax too little within the cell for the phonons' energy to be told from noise, but by a classical estimate the band is 0.12 eV wide at half its height at 300 K. As it came, that energy is 28 meV, for a Huang–Rhys factor of 1.9, which is only for information. The two states' parabolas cross 7.2 eV up, which is the classical barrier to capture without light. Any error in HSE06's gap passes into these energies.", "Where Co has a partly filled d or f shell, its levels are less sure, since its starting structures and spins come from semilocal functionals, and a hybrid too can misplace such a shell."], "on DD-RSH-CAM": ["Our DFT code then relaxed the perfect cell and seven of the defect's structures in DD-RSH-CAM, on the same lattice. The perfect cell's atoms moved by up to 0.01 Å, which gained 0.00 eV, and the defect's structures were given the same moves beforehand. The valence-band top and the gap of 1.71 eV are DD-RSH-CAM's by our DFT code for the crystal's own cell, whose atoms were relaxed likewise, but on a k-mesh and with its symmetry kept. That hardly changed the gap. DD-RSH-CAM's share of exact exchange falls from 100% at short range to 9% at long range, which is the inverse of the crystal's electronic permittivity, and is half way between at 0.4 Å.", "At each structure's end our DFT code searched for a lower electronic state, with the net spin free. The atoms were held in that search, so it can miss a state that is lower only once they have moved. At a charge of 0 it found a state 3.00 eV lower, with a net moment of 2.0 μB, which isn't counted, since a carrier is in a band or a wide orbital there, which gains too much by exchange with itself in so small a cell. At a charge of −2 it found a state 0.34 eV lower, with a net moment of 2.0 μB, which isn't counted, since a carrier is in a band or a wide orbital there, which gains too much by exchange with itself in so small a cell.", "With r²SCAN, VASP also relaxed the states that are stable or nearly so in a larger supercell, of 128 atoms whose images lie 16.0 Å apart, and corrected them likewise. That changed their energies by +0.15 eV at +1, −0.02 eV at 0, +0.01 eV at −1 and +0.15 eV at −2. In that cell they and the perfect crystal were last relaxed with four k-points in place of one, which by itself changed their energies by up to 0.07 eV, except that a state with a trapped or a widely spread carrier kept one, and takes that change from a state without it. DD-RSH-CAM wasn't run in that cell, and its energies at those charges are given the same changes. Any other charge takes the change of the nearest one that was repeated.", "As the Fermi level rises through the gap, the defect's charge goes from 0 to −1. (0/−1) isn't settled: at a charge of 0, a further hole may well be held like the one before it, but this method can't show by how much. It isn't known whether the defect can turn positive.", "Counting from the valence-band top, the study from r²SCAN's energies, in HSE06's gap of 1.5 eV, has (0/−1) at 0.22 eV. That puts (0/−1) 1.26 eV below HSE06's conduction-band bottom.", "At a charge of −1, with three unpaired electrons and 93% of the atoms' spin on one Co, it has 4 As at 2.46 Å, where Ga had 4 As at 2.46 Å.", "In DD-RSH-CAM some of the charge is in a band at a charge of +2 and +1, so those are left out.", "The defect's own relaxation in DD-RSH-CAM gained 0.22 eV at 0, 0.19 eV at −1 and 0.13 eV at −2.", "Where Co has a partly filled d or f shell, its levels are less sure, since its starting structures and spins come from semilocal functionals, and a hybrid too can misplace such a shell.", "These further numbers aren't settled. Another state at a charge of 0 isn't counted, since some of the charge is in a band. If it is counted, then by DD-RSH-CAM's own states, at +2, +1, 0, −1 and −2, (0/−1) lies 0.21 eV above the valence-band top. The energy of so spread a hole depends on the cell. At its one k-point, the perfect crystal's highest filled level lies 0.22 eV below the valence-band top, and the hole gains up to 0.15 eV by exchange with itself."]}, "run_times": ["HSE06 single point, with a search for lower states, in our DFT code, 2 runs (64 atoms): 591 to 649 s each on 8 vCPUs (AMD EPYC, Intel Xeon).", "HSE06 relaxation, with a search for lower states, in our DFT code, 8 runs (64 atoms): 321 to 5,769 s each on 8 vCPUs (AMD EPYC, Intel Xeon).", "HSE06 band edges of the host in our DFT code, 2 runs (16 atoms): 48 to 56 s each on 16 vCPUs (Intel Xeon).", "HSE06 relaxation of the host's own cell in our DFT code (16 atoms): 37 s on 16 vCPUs (Intel Xeon).", "DD-RSH-CAM single point, with a search for lower states, in our DFT code (64 atoms): 719 s on 8 vCPUs (Intel Xeon).", "DD-RSH-CAM relaxation, with a search for lower states, in our DFT code, 8 runs (64 atoms): 286 to 4,346 s each on 8 vCPUs (AMD EPYC, Intel Xeon).", "DD-RSH-CAM band edges of the host in our DFT code, 2 runs (16 atoms): 64 to 87 s each on 16 vCPUs (AMD EPYC, Intel Xeon).", "DD-RSH-CAM relaxation of the host's own cell in our DFT code (16 atoms): 61 s on 8 vCPUs (AMD EPYC).", "HSE06 single point of a reference in our DFT code, 2 runs (2 to 4 atoms): 28 to 239 s each on 8 vCPUs (AMD EPYC).", "r²SCAN single point, with a search for lower states, in our DFT code, 3 runs (64 atoms): 137 to 428 s each on 8 vCPUs (AMD EPYC, Intel Xeon).", "r²SCAN single point of a reference in our DFT code, 2 runs (2 to 4 atoms): 4 to 28 s each on 8 vCPUs (AMD EPYC)."]}